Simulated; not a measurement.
{"formula": "Ag5(AsO4)F2", "space_group": "Amm2", "property": "piezoelectric response", "method": {"name": "r²SCAN, from the Berry phases and stresses of strained cells, the Born charges and the vibrations at Γ, at 0 K", "program": "dft", "known_error": "In our tests of r²SCAN on three crystals like wurtzite, d₃₃ was 2 to 20% from the measured one, and a soft crystal's coefficients, or those whose electrons' and atoms' parts largely cancel, can be much further off."}, "notes": ["The remaining notes are on the crystal's structure and ground state.", "r²SCAN puts Cu's and Ag's filled d levels too high, so such a compound's gap is typically 0.8 to 1.5 eV too narrow, and can close."], "structure": {"cell": {"a": 6.999, "b": 8.876, "c": 5.589}, "sites": [["Ag", "2a", 0, 0, 0], ["Ag", "8f", 0.2524, 0.1676, 0.3994], ["As", "2b", 0.5, 0, 0.8868], ["O", "4c", 0.3073, 0, 0.0715], ["O", "4e", 0.5, 0.1576, 0.7152], ["F", "4d", 0, 0.1876, 0.6691]], "relaxed_in": "r²SCAN", "starting_structure": "a calculated one from the Alexandria database"}, "values": {"largest_longitudinal_e_C_per_m2": null, "largest_longitudinal_d_pC_per_N": null, "largest_shear_d_pC_per_N": null, "size_of_hydrostatic_d_pC_per_N": null, "largest_longitudinal_g_mV_m_per_N": null, "largest_thickness_coupling_k2_percent": null, "largest_shear_thickness_coupling_k2_percent": null, "largest_clamped_film_e31f_C_per_m2": null, "largest_harvesting_figure_GPa": null, "e_C_per_m2": null, "d_pC_per_N": null}, "ground_state": {"method": "r²SCAN", "program": "dft", "energy_above_hull_meV_per_atom": 24, "magnetic_order": "none"}, "notes_on_the_results": {"notes": ["No reliable coefficients were found. The lowest vibration at Γ has a frequency of 10i cm⁻¹, which is within its error of zero, so the calculation can't tell whether the crystal would distort. That vibration's kinetic energy is 81% Ag.", "Its numbers would have been too unsure to count in any case. In r²SCAN the gap is only 0.09 eV, under our limit of 0.1 eV, below which the response to a field may not be converged."]}, "run_times": {"this_property": ["r²SCAN DFPT Γ-point phonons, permittivity and Born charges with their ground state (12 atoms, 240 k-points, further k-points of its own for the field's response): 8.0 min on 16 vCPUs (Intel Xeon).", "r²SCAN DFPT Γ-point phonons with their ground state (12 atoms, 1,008 k-points): 6.1 min on 16 vCPUs (Intel Xeon).", "Together these used 3.7 vCPU-hours."]}}